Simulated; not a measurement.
{"formula": "La2SbN", "space_group": "Pnma", "property": "orbital make-up of the electronic states", "method": {"name": "r²SCAN+rVV10, with Löwdin's projections of the states", "program": "our DFT code", "known_error": "In our tests on 61 crystals, our DFT code and VASP agreed within 0.05 eV on a centre and 1 point on a share nine times in ten, but another choice of orbitals often changes a share by 10 to 60% of itself, and typically moves a centre by 0.1 eV, or by 0.3 for an early metal's d and 0.7 for a metal's p."}, "notes": ["Our DFT code projects the states on free atoms' orbitals, made orthogonal by Löwdin's method, and our own script averages over energy, so counts and shares are approximate.", "A shell's centre is the mean energy of the middle 80% of its filled states, over all its element's atoms, and its marks are the means around their 10% and 90% points. Its count includes its share of the bonds, so a formally empty shell has one too.", "What a shell has below the lowest energy that is counted, as in the 2s bands of N, O and F, is left out, so its count can be short.", "Energies are from the valence-band top, and states are counted down to −12 eV, or −17 for Sb 5s. A shell may have gaps between its marks, so its centre is a mean and needn't be a level. Weight in a distant band can pull a mark far out, and the centre too.", "The shares of the highest filled and the lowest empty state are means over any states that are degenerate with them. Those within 0.3 eV can differ, since a flatter band nearby can outweigh that state.", "The rest of the states lies in shells that aren't named, such as most elements' outer s, or in no orbital, as between the atoms. Most metals' empty p shells aren't projected on, so their neighbours' counts and shares take in part of that weight.", "The d shell of La is wide enough to take in part of the neighbours' states, so its weight in the filled states can be too high.", "The f shell of La is empty in the free atom, so its count is mixed in from other states, and its weight in the filled states depends much on the projection.", "r²SCAN puts the empty f levels of La too low, so their share of the lowest empty states can be too high.", "These states are calculated without spin–orbit coupling, which would split Sb 5p."], "caution": "The crystal's structure or ground state is in some doubt; see the notes after the results.", "structure": {"cell": {"a": 7.602, "b": 4.402, "c": 13.118}, "sites": [["La", "4c", 0.0946, 0.25, 0.2372], ["La", "4c", 0.1808, 0.25, 0.9614], ["Sb", "4c", 0.126, 0.25, 0.6384], ["N", "4c", 0.4468, 0.25, 0.4099]], "relaxed_in": "r²SCAN+rVV10", "starting_structure": "a calculated one from the Alexandria database"}, "values": {"filled_shells": {"La 5d": {"electrons_per_atom": 1.7, "centre_eV": -2.37, "lower_mark_eV": -6.1, "upper_mark_eV": -1.1}, "La 4f": {"electrons_per_atom": 0.2, "centre_eV": -1.83, "lower_mark_eV": -3.7, "upper_mark_eV": -0.7}, "Sb 5s": {"electrons_per_atom": 1.6, "centre_eV": -8.44, "lower_mark_eV": -8.7, "upper_mark_eV": -7.9}, "Sb 5p": {"electrons_per_atom": 3.8, "centre_eV": -1.57, "lower_mark_eV": -2.8, "upper_mark_eV": -0.7}, "N 2p": {"electrons_per_atom": 3.8, "centre_eV": -2.44, "lower_mark_eV": -3.2, "upper_mark_eV": -1.5}}, "shares_within_0.3_eV_of_the_valence_band_top_percent": {"Sb 5p": 70, "La 5d": 12, "La 4f": 11, "N 2p": 3, "the rest": 3}, "shares_within_0.3_eV_of_the_conduction_band_bottom_percent": {"La 5d": 75, "Sb 5p": 10, "La 4f": 7, "N 2p": 3, "the rest": 5}, "shares_of_the_highest_filled_state_percent": {"Sb 5p": 73, "La 4f": 14, "La 5d": 9, "N 2p": 2, "the rest": 2}, "shares_of_the_lowest_empty_state_percent": {"La 5d": 83, "La 4f": 4, "Sb 5p": 4, "N 2p": 2, "the rest": 7}}, "ground_state": {"method": "r²SCAN+rVV10", "program": "our DFT code", "energy_above_hull_meV_per_atom": 53, "magnetic_order": "none"}, "notes_on_the_results": {"notes": ["The remaining notes are on the crystal's structure and ground state.", "The crystal lies 53 meV per atom above another structure of this formula, one built by analogy with a form of La₂BiN, in space group P4/nmm.", "In r²SCAN+rVV10, a gap as narrow as this crystal's is often half the real one, or less."]}, "run_times": {"this_property": ["Our DFT code, r²SCAN+rVV10 single point with density of states (16 atoms, 84 k-points, 520-point k-mesh for the density of states): 59 s on 16 vCPUs (AMD EPYC)."]}}